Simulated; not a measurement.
{"formula": "Ba2LuReO6", "space_group": "Fm-3m", "property": "plasma frequency and Fermi velocity", "method": {"name": "r²SCAN", "program": "The DFT code and BoltzTraP2 26.3.1", "known_error": "In our tests on 28 metals, its plasma frequencies missed the measured ones by 13% in the median and were mostly too high, most of all in the magnets Fe and FeSn, at 1.7 and 2.6 times the measured."}, "notes": ["BoltzTraP2 interpolated the bands from 1398 irreducible k-points. The sums over the Fermi surface are at 300 K, without spin–orbit coupling, averaged over magnetic domains. The plasma frequency is Drude's, unscreened. All electrons are taken to have one mean free path λ, which isn't calculated. Correlations that make electrons heavier are left out.", "These are the figures of the magnetic order that is given, and can change much with that order.", "The remaining notes are on the crystal's structure and ground state.", "Without a U, r²SCAN can turn an insulating oxide or halide with moments into a metal.", "The magnetic orders were compared without spin–orbit coupling, which is strong on Re, and can change which is lowest.", "r²SCAN can give a metal moments that are too large, or that the real one lacks, and can choose the wrong order."], "structure": {"cell": {"a": 8.308}, "sites": [["Ba", "8c", 0.25, 0.25, 0.25], ["Lu", "4a", 0, 0, 0], ["Re", "4b", 0.5, 0.5, 0.5], ["O", "24e", 0.2632, 0, 0]], "relaxed_in": "r²SCAN", "starting_structure": "a calculated one from the Materials Project"}, "values": {"plasma_frequency_eV": 1.67, "rms_fermi_velocity_1e5_m_per_s": 1.91, "resistivity_times_mean_free_path_1e-16_ohm_m2": 34.7}, "ground_state": {"method": "r²SCAN", "program": "dft", "energy_above_hull_meV_per_atom": 0, "magnetic_order": "antiferromagnetic"}, "notes_on_the_results": {"notes": ["On their own k-mesh, these sums have 0.42 states per eV and atom at the Fermi level.", "The remaining notes are on the crystal's structure and ground state.", "The crystal's relaxation began in space group C2/m with 10 atoms in the primitive cell, and ended within 0.03 Å of the higher symmetry of space group Fm-3m."]}, "run_times": {"this_property": ["r²SCAN single point with band energies, 9 runs (20 atoms, 288 k-points, spin-polarised): from 49 s (bands at 78 k-points) to 4.6 min (bands at 466 k-points) on 16 vCPUs (Intel Xeon), summing to 19 min.", "BoltzTraP2, band interpolation and Boltzmann transport, 4 runs (20 atoms, 6 bands): from 2 s (78 irreducible k-points) to 8 s (1,398 irreducible k-points) on 4 vCPUs (Intel Xeon), summing to 16 s.", "Together these used 5.1 vCPU-hours."]}}